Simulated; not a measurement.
{"formula": "La3NpO6Cl3", "space_group": "P6_3/m", "property": "relaxed structure and formation energy", "method": {"name": "r²SCAN+U (U = 1 eV on Np)", "program": "dft", "known_error": "On 18 oxides and halides of Np and Pu in our tests, each left out of the fit of its elements' energies, it missed measured formation enthalpies by 0.04 eV per atom on average, but, partly against estimated enthalpies, it put some halides 0.05 to 0.27 too low."}, "notes": ["A learned potential took the relaxation's first steps, and DFT finished it. No distortion of lower symmetry was looked for, except any that an order of spins or orbitals brings, so the crystal may be unstable against one.", "The values with spin–orbit coupling rest on a further run, with no atom moved and the spins started along c. All the others leave it out.", "The hull is built from a list of measured and predicted phases of these elements, in the same method. Most of those were relaxed by a learned potential and then loosely by DFT, which in a few left the potential's cell as it was.", "The energies of the metals with a U, and of O₂, F₂ and Cl₂, each have a shift that is fitted to measured formation enthalpies.", "In our tests on halides, partly against estimated enthalpies, the method favoured trivalent Np too much, by up to 0.25 eV per atom, which bears on the energy above the hull.", "The formation energy is relative to double hcp La, Np's fitted energy, O₂'s fitted energy and Cl₂'s fitted energy.", "Our list of phases has no other structure of this formula, so none was compared.", "The moments on neptunium are the spins alone, without the orbital moment, which opposes the spin and is usually as large or larger. The real moments on neptunium, and their order, may be quite different, or they may vanish.", "Neptunium has no stable isotope, so this crystal is radioactive.", "The formation energy isn't corrected for spin–orbit coupling.", "In our tests on NpO₂ and PuO₂, the gap in r²SCAN+U was 0.9 to 1.4 eV too narrow (against the measured gaps in McCleskey et al., J. Appl. Phys. 113, 013515, 2013).", "r²SCAN+U can choose the wrong magnetic order, or give one to a crystal that really has none."], "caution": "Some of these results are doubtful; see the notes after them.", "structure": {"cell": {"a": 9.547, "c": 5.605}, "sites": [["La", "6h", 0.4036, 0.0899, 0.25], ["Np", "2c", "1/3", "2/3", 0.25], ["O", "12i", 0.1546, 0.5196, 0.0087], ["Cl", "6h", 0.0544, 0.8089, 0.25]], "relaxed_in": "r²SCAN+U (U = 1 eV on Np)", "before_relaxation": {"source": "a guess, made by putting other elements into another crystal's structure, and relaxing or resizing it with learned potentials", "space_group": "P6_3/m", "cell": {"a": 9.545, "c": 5.607}, "sites": [["La", "6h", 0.4042, 0.0888, 0.25], ["Np", "2c", "1/3", "2/3", 0.25], ["O", "12i", 0.1541, 0.5198, 0.009], ["Cl", "6h", 0.0542, 0.8076, 0.25]]}}, "values": {"formation_energy_eV_per_atom": -3.341, "energy_above_hull_meV_per_atom": 0, "band_gap_eV": 1.79, "gap_is_direct": false, "least_direct_gap_eV": 1.84, "density_g_per_cm3": 6.43, "volume_Å3_per_atom": 17.02, "magnetic_order": "antiferromagnetic", "kind_of_order_is_decided_in_this_method": false, "net_moment_μB_per_formula_unit": 0.0, "band_gap_with_spin_orbit_eV": 1.73, "dimensions_of_bonding": 3, "is_polar": false, "nearest_neighbours_Å": {"Np–O": 2.08, "La–O": 2.45, "La–Cl": 3.06}, "neighbours": {"La": "6 O (2 at 2.45, 2 at 2.56 and 2 at 2.70 Å) and 4 Cl (2 at 3.06 and 2 at 3.12 Å)", "Np": "6 O at 2.08 Å [NpO₆ trigonal prism]", "O": "1 Np at 2.08 Å and 3 La (1 at 2.45, 1 at 2.56 and 1 at 2.70 Å)", "Cl": "4 La (2 at 3.06 and 2 at 3.12 Å)"}, "shortest_distances_of_other_pairs_Å": {"La–Np": 3.7}, "lowest_mixture_of_other_formulas": [{"formula": "LaOCl", "space_group": "P4/nmm", "share_of_atoms": 0.692, "formation_energy_eV_per_atom": -3.552, "structure_is_from": "the Materials Project"}, {"formula": "NpO3", "space_group": "I4/mcm", "share_of_atoms": 0.308, "formation_energy_eV_per_atom": -2.846, "structure_is_by_analogy": true}], "energy_above_that_mixture_meV_per_atom": -6}, "notes_on_the_results": {"notes": ["The lowest orders that were compared lie within 1 meV per magnetic atom of each other, so in this method the crystal would order only below about 10 K, if at all, unless other pairs of spins couple more strongly.", "Through its 6 O and 4 Cl, La shares faces with 4 La, edges with 4 La and 3 Np, and corners with 4 La. Through its 6 O, Np shares edges with 9 La.", "The relaxed crystal is itself among the listed phases, one built by analogy with a form of La₃UO₆Cl₃.", "The magnetic order is undecided, since the lowest states are too close to rank with confidence.", "Occupations of the f shells' natural orbitals, out of 1 for each spin, with U = 1 eV on Np: Np, majority 0.98, 0.34, 0.28 × 2, 0.24 × 2, 0.09 and minority 0.22, 0.20 × 2, 0.19 × 2, 0.10, 0.06. These 5f orbitals are found without spin–orbit coupling, which would mix them, so the real states are combinations of them.", "The electrons with a U may settle in several states, and this is the lowest that a search found in this cell.", "The band gap is indirect, from H to A. The least direct gap lies at H."]}, "run_times": {"relaxation_and_ground_state": ["The learned potential PET-OMat, first guess at the structure, which DFT may not use (26 atoms): 6 s on 4 vCPUs (AMD EPYC).", "r²SCAN+U single point, 7 runs (26 atoms): from 53 s (16 k-points, spin-polarised, light settings) to 4.8 min (36 k-points, spin-polarised) on 4 vCPUs (Intel Xeon), summing to 13 min.", "r²SCAN+U single point, 7 runs (spin-polarised): from 22 s (26 atoms, 4×4×4 k-mesh, light settings) to 2.5 min (26 atoms, 36 k-points) on 16 vCPUs, summing to 8.3 min.", "r²SCAN+U search for the lowest filling of the orbitals, 2 runs (26 atoms, 12 k-points, spin-polarised, light settings): 63 to 84 s each on 4 vCPUs (Intel Xeon).", "r²SCAN+U relaxation (26 atoms, 36 k-points, spin-polarised, 7 steps): 2.3 min on 16 vCPUs (Intel Xeon).", "r²SCAN+U single point with band energies, 3 runs (26 atoms, spin-polarised): from 48 s (16 k-points, bands at 10 k-points) to 3.0 min (112 k-points, bands at 55 k-points) on 16 vCPUs (Intel Xeon), summing to 6.0 min.", "r²SCAN+U+SOC single point with band energies (26 atoms, 16 k-points, bands at 10 k-points): 3.2 min on 16 vCPUs (Intel Xeon).", "Together these used 6.3 vCPU-hours."]}}